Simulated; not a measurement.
{"formula": "Sc8RuBi2", "space_group": "Immm", "property": "relaxed structure and formation energy", "method": {"name": "r²SCAN", "program": "dft", "known_error": "On alloys and other crystals with few anions or none in our tests, it missed measured formation enthalpies by 0.05 eV per atom and volumes by 1.5% on average. Its competing phases and elements may have used any of our builds. Put on one zero, their energies agreed within 0.13 meV per atom in nine of ten, but about one magnetic run in fifty ended in another state."}, "notes": ["A learned potential took the relaxation's first steps, and DFT finished it. No distortion of lower symmetry was looked for, except any that an order of spins or orbitals brings, so the crystal may be unstable against one.", "The values with spin–orbit coupling rest on a further run, with no atom moved and the spins started along c. All the others leave it out. In our tests on four compounds of Pb, formation energies lay 0.12 eV per atom below measured enthalpies on average without the coupling, and 0.03 below with it.", "The hull is built from a list of measured and predicted phases of these elements, in the same method. Most of those were relaxed by a learned potential and then loosely by DFT, which in a few left the potential's cell as it was.", "In our tests the cohesive energies of 22 transition metals missed by 0.4 eV per atom on average, and a compound carries its elements' errors in proportion.", "Without spin–orbit coupling, which lowers free atoms of Tl, Pb, Bi and Po, the cohesive energy is too high.", "The states at the Fermi level are averaged over about 0.1 eV.", "A label such as Sc1 counts that element's sites, in the structure's order.", "The formation energy is relative to hcp Sc (ferromagnetic in r²SCAN, unlike the real metal; the moments lower that metal by about 40 meV per Sc atom), hcp Ru and rhombohedral Bi.", "Our list of phases has no other structure of this formula, so none was compared."], "caution": "Some of these results are doubtful; see the notes after them.", "structure": {"cell": {"a": 5.132, "b": 6.668, "c": 14.69}, "sites": [["Sc", "4g", 0, 0.2447, 0], ["Sc", "4i", 0, 0, 0.1805], ["Sc", "8l", 0, 0.2358, 0.3776], ["Ru", "2b", 0, 0.5, 0.5], ["Bi", "4j", 0.5, 0, 0.3125]], "relaxed_in": "r²SCAN", "before_relaxation": {"source": "a calculated one from the Alexandria database", "space_group": "Immm", "cell": {"a": 5.104, "b": 6.707, "c": 14.79}, "sites": [["Sc", "4g", 0, 0.2427, 0], ["Sc", "4i", 0, 0, 0.1801], ["Sc", "8l", 0, 0.2363, 0.3771], ["Ru", "2b", 0, 0.5, 0.5], ["Bi", "4j", 0.5, 0, 0.3126]]}}, "values": {"formation_energy_eV_per_atom": -0.383, "energy_above_hull_meV_per_atom": 117, "cohesive_energy_eV_per_atom": 4.3, "band_gap_eV": 0.0, "states_at_fermi_level_per_eV_per_atom": 0.7, "unenhanced_sommerfeld_coefficient_mJ_per_K2_per_mol_of_atoms": 1.65, "density_g_per_cm3": 5.8, "volume_Å3_per_atom": 22.85, "magnetic_order": "antiferromagnetic", "kind_of_order_is_decided_in_this_method": true, "net_moment_μB_per_formula_unit": 0.0, "formation_energy_with_spin_orbit_eV_per_atom": -0.359, "band_gap_with_spin_orbit_eV": 0.0, "states_at_fermi_level_with_spin_orbit_per_eV_per_atom": 0.69, "dimensions_of_bonding": 3, "is_polar": false, "nearest_neighbours_Å": {"Sc–Ru": 2.52, "Sc–Sc": 3.11, "Sc–Bi": 3.16}, "neighbours": {"Sc1": "2 Ru at 3.04 Å, 8 Sc at 3.11 to 3.40 Å and 2 Bi at 3.24 Å", "Sc2": "8 Sc (2 at 3.11, 4 at 3.23 and 2 at 3.29 Å) and 4 Bi (2 at 3.22 and 2 at 3.34 Å)", "Sc3": "1 Ru at 2.52 Å, 8 Sc at 3.14 to 3.60 Å and 3 Bi (2 at 3.16 and 1 at 3.30 Å) [distorted anticuboctahedron]", "Ru": "8 Sc (4 at 2.52 and 4 at 3.04 Å) [distorted cube]", "Bi": "12 Sc at 3.16 to 3.34 Å [anticuboctahedron]"}, "lowest_mixture_of_other_formulas": [{"formula": "Sc2Bi", "space_group": "P4/nmm", "share_of_atoms": 0.545, "formation_energy_eV_per_atom": -0.66, "structure_is_by_analogy": true}, {"formula": "Sc11Ru4", "space_group": "Fm-3m", "share_of_atoms": 0.341, "formation_energy_eV_per_atom": -0.411, "structure_is_from": "the Materials Project"}, {"formula": "Sc", "share_of_atoms": 0.114}], "energy_above_that_mixture_meV_per_atom": 117}, "notes_on_the_results": {"notes": ["Only some starts reach its moments, and DFT often gives such a metal moments that the real one lacks, so this one's may not be real.", "In its magnetic order, a distortion shifts atoms by up to 0.01 Å, which is averaged out in the structure that is given."]}, "run_times": {"relaxation_and_ground_state": ["The learned potential PET-MAD, first guess at the structure, which DFT may not use (11 atoms): 11 s on 4 vCPUs (AMD EPYC).", "r²SCAN single point, 9 runs (11 atoms): from 19 s (144 k-points, light settings) to 66 s (144 k-points, spin-polarised, light settings) on 4 vCPUs (Intel Xeon), summing to 5.5 min.", "r²SCAN single point, 11 runs: from 10 s (11 atoms, 432 k-points) to 2.0 min (22 atoms, 240 k-points, spin-polarised) on 16 vCPUs, summing to 6.7 min.", "r²SCAN relaxation, 3 runs (5 steps): from 8 s (11 atoms, 160 k-points) to 95 s (22 atoms, 100 k-points, spin-polarised) on 16 vCPUs, summing to 1.9 min.", "r²SCAN single point with band energies (22 atoms, 240 k-points, bands at 154 k-points, spin-polarised): 2.8 min on 16 vCPUs (AMD EPYC).", "r²SCAN single point with density of states (22 atoms, 36 k-points, 288-point k-mesh for the density of states, spin-polarised): 67 s on 16 vCPUs (Intel Xeon).", "r²SCAN+SOC single point with density of states (22 atoms, 36 k-points, 288-point k-mesh for the density of states): 5.8 min on 16 vCPUs (Intel Xeon).", "Together these used 5.2 vCPU-hours."]}}